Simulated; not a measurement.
{"formula": "CaAl2Si6O16", "space_group": "P1", "property": "spin–orbit splittings at the band edges", "method": {"name": "r²SCAN with spin–orbit coupling", "program": "dft", "known_error": "In our tests on 11 semiconductors with no atom heavier than tellurium, r²SCAN's split-off energies were typically 5% under the measured ones (in Carrier and Wei, arXiv:cond-mat/0403409), while its gaps are usually too narrow, and its spin splittings have had only one test against measurement (Sakano et al., arXiv:1205.3005)."}, "notes": ["The bands, and so the gap, were made self-consistent with spin–orbit coupling, with no atom moved.", "Coordinates of k are in the reciprocal axes of the conventional cell.", "The remaining notes are on the crystal's structure and ground state.", "The gap in r²SCAN is typically 20 to 30% too narrow, by our tests."], "values": {"r²SCAN_gap_without_the_coupling_eV": 5.26, "r²SCAN_gap_with_the_coupling_eV": 5.26, "valence_top_at": "near k = (0.25, −0.33, 0.08)", "conduction_bottom_at": "Γ", "valence_spin_splitting_meV": 7, "conduction_spin_splitting_meV": 0, "conduction_spin_splitting_coefficient_α_eV_Å": "under 0.05"}, "structure": {"cell": {"a": 4.846, "b": 8.372, "c": 8.674, "alpha": 89.61, "beta": 89.75, "gamma": 89.21}, "sites": [["Ca", "1a", 0.0194, 0.0132, -0.0132], ["Al", "1a", 0.0005, 0.8516, 0.6662], ["Al", "1a", 0.7959, 0.717, 0.1661], ["Si", "1a", 0.0412, 0.2319, 0.6693], ["Si", "1a", 0.2878, 0.2118, 0.3312], ["Si", "1a", 0.3, 0.8496, 0.3336], ["Si", "1a", 0.5184, 0.7317, 0.8471], ["Si", "1a", 0.5586, 0.3628, 0.8394], ["Si", "1a", 0.7839, 0.3459, 0.1596], ["O", "1a", 0.0371, 0.2193, 0.2026], ["O", "1a", 0.0796, 0.8428, 0.1909], ["O", "1a", 0.1589, 0.2596, 0.4969], ["O", "1a", 0.1447, 0.8226, 0.4918], ["O", "1a", 0.2215, 0.8202, 0.8274], ["O", "1a", 0.2882, 0.2595, 0.7954], ["O", "1a", 0.4164, 0.0351, 0.3245], ["O", "1a", 0.4682, 0.5408, 0.884], ["O", "1a", 0.5308, 0.332, 0.2812], ["O", "1a", 0.5522, 0.7304, 0.3078], ["O", "1a", 0.6702, 0.8125, -0.0049], ["O", "1a", 0.6871, 0.2685, 0.9924], ["O", "1a", 0.703, 0.748, 0.6965], ["O", "1a", 0.7903, 0.3575, 0.7044], ["O", "1a", 0.8968, 0.5199, 0.1403], ["O", "1a", 0.9309, 0.0567, 0.7088]], "relaxed_in": "r²SCAN", "starting_structure": "a calculated one from the Materials Project"}, "ground_state": {"method": "r²SCAN", "program": "dft", "energy_above_hull_meV_per_atom": 43, "magnetic_order": "none"}, "notes_on_the_results": {"notes": ["Without the coupling, neither edge is a threefold level that lies clear of the other bands, so no split-off energy is given.", "Spins at the valence edge: the band's two branches lie 7.4 meV apart. The edge is a valley away from the k-points at which time reversal makes them meet, so it has no linear coefficient.", "Spins at the conduction edge: the band's two branches lie within 1 meV of each other. Near Γ they have no splitting that is linear in k, or one with a coefficient under 0.05 eV Å."]}, "run_times": {"this_property": ["r²SCAN+SOC single point with band energies (25 atoms, 24 k-points, with a search for the band edges over many further k-points): 2.6 min on 16 vCPUs (AMD EPYC)."]}}